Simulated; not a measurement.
{"formula": "CaCuP", "space_group": "P6_3/mmc", "property": "orbital make-up of the electronic states", "method": {"name": "r²SCAN, with Löwdin's projections of the states", "program": "our DFT code", "known_error": "In our tests on 61 crystals, our DFT code and VASP agreed within 0.05 eV on a centre and 1 point on a share nine times in ten, but another choice of orbitals often changes a share by 10 to 60% of itself, and typically moves a centre by 0.1 eV, or by 0.3 for an early metal's d and 0.7 for a metal's p."}, "notes": ["Our DFT code projects the states on free atoms' orbitals, made orthogonal by Löwdin's method, and our own script averages over energy, so counts and shares are approximate.", "A shell's centre is the mean energy of the middle 80% of its filled states, over all its element's atoms, and its marks are the means around their 10% and 90% points. Its count includes its share of the bonds, so a formally empty shell has one too.", "Energies are from the Fermi level, and states are counted down to −12 eV, or −17 for P 3p. A shell may have gaps between its marks, so its centre is a mean and needn't be a level. Weight in a distant band can pull a mark far out, and the centre too.", "Densities of states are of both spins, and are converged to about 5%, except beside narrow peaks and in dips. Those at the Fermi level are averaged over about 0.1 eV, so beside a steep edge they take in its tail.", "The rest of the states lies in shells that aren't named, such as most elements' outer s, or in no orbital, as between the atoms. Most metals' empty p shells aren't projected on, so their neighbours' counts and shares take in part of that weight.", "The empty d shell of Ca is projected on for the shares, and not for the counts.", "The d shell of Ca is wide enough to take in part of the neighbours' states, so its weight at the Fermi level can be too high."], "caution": "Some of these results are doubtful; see the notes after them.", "values": {"filled_shells": {"Cu 3d": {"electrons_per_atom": 9.8, "centre_eV": -3.91, "lower_mark_eV": -5.0, "upper_mark_eV": -2.6}, "P 3p": {"electrons_per_atom": 4.7, "centre_eV": -3.8, "lower_mark_eV": -6.0, "upper_mark_eV": -1.7}}, "states_at_the_fermi_level_per_eV_per_atom": 0.037, "mean_states_per_eV_per_atom_in_ranges_from_the_fermi_level": {"−1.5 to 0 eV": 0.11, "−0.3 to 0 eV": 0.015, "0 to 0.3 eV": 0.29, "0 to 1.5 eV": 0.39}, "shares_at_the_fermi_level_percent": {"Ca 3d": 62, "P 3p": 6, "Cu 3d": 1, "the rest": 31}, "states_at_the_fermi_level_per_eV_per_atom_of_its_element": {"Ca 3d": 0.068, "Cu 3d": 0.002, "P 3p": 0.006}}, "structure": {"cell": {"a": 4.01, "c": 7.894}, "sites": [["Ca", "2a", 0, 0, 0], ["Cu", "2c", "1/3", "2/3", 0.25], ["P", "2d", "1/3", "2/3", 0.75]], "relaxed_in": "r²SCAN", "starting_structure": "a calculated one from the Materials Project"}, "ground_state": {"method": "r²SCAN", "program": "our DFT code", "energy_above_hull_meV_per_atom": 0, "magnetic_order": "none"}, "notes_on_the_results": {"notes": ["Averaged over about 0.1 eV, the curve that gives the ranges' means has 0.087 at its own Fermi level, so the figures at the Fermi level depend much on how the states are smeared and sampled.", "Within 1.5 eV of the Fermi level the density of states, per eV and atom and averaged over about 0.1 eV, is highest (0.56) at +0.45 eV. It stays above half of that from +0.12 to +1.28 eV. Within 1.5 eV of the Fermi level it is lowest (0.016) at −0.15 eV.", "The remaining notes are on the crystal's structure and ground state.", "The ground state's bands, in r²SCAN, touch or overlap only slightly, and that functional can close a real gap."]}, "run_times": {"this_property": ["Our DFT code, r²SCAN single point with density of states, 2 runs (6 atoms, 500 k-points, 3,249-point k-mesh for the density of states): 11 to 28 s each on 4 vCPUs.", "Of these, the runs added for the analysis of the shells used 1.9 vCPU-minutes.", "Of these, the runs added for the analysis of the Fermi level used 44 vCPU-seconds."]}}